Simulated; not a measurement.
{"formula": "Ca2Ir2GaAl3", "space_group": "Cm", "property": "electric field gradients and quadrupole couplings", "method": {"name": "r²SCAN", "program": "dft", "known_error": "These runs use's own PAW data, which differ from the ground state's."}, "notes": ["The gradients are for atoms at rest. Vzz is the tensor's principal value of largest size. A coupling is the size of eQVzz/h, for the isotope's tabulated quadrupole moment Q (Stone, IAEA, INDC(NDS)-0833, 2021). A site's number counts its element's sites in the structure's order.", "Spin–orbit coupling is left out, which can move the gradients at and beside Ir. In our tests it moved some heavy elements' by next to nothing, and Bi's in Bi₂Se₃ by over half."], "values": {"sites": {"Ca1": {"Vzz_1e21_V_per_m2": -4.39, "asymmetry": 0.58, "isotope": "43Ca", "quadrupole_coupling_size_MHz": 4.33, "highest_NQR_line_MHz": 0.896}, "Ca2": {"Vzz_1e21_V_per_m2": -3.99, "asymmetry": 0.71, "isotope": "43Ca", "quadrupole_coupling_size_MHz": 3.93, "highest_NQR_line_MHz": 0.798}, "Ir1": {"Vzz_1e21_V_per_m2": 15.5, "asymmetry": 0.21, "Vzz_axis": "along a", "isotope": "191Ir", "quadrupole_coupling_size_MHz": 305, "highest_NQR_line_MHz": 154}, "Ir2": {"Vzz_1e21_V_per_m2": 15.7, "asymmetry": 0.1, "Vzz_axis": "along a", "isotope": "191Ir", "quadrupole_coupling_size_MHz": 309, "highest_NQR_line_MHz": 155}, "Ga": {"Vzz_1e21_V_per_m2": 9.19, "asymmetry": 0.06, "isotope": "69Ga", "quadrupole_coupling_size_MHz": 38.0, "highest_NQR_line_MHz": 19.0}, "Al1": {"Vzz_1e21_V_per_m2": 3.86, "asymmetry": 0.1, "isotope": "27Al", "quadrupole_coupling_size_MHz": 13.7, "highest_NQR_line_MHz": 4.1}, "Al2": {"Vzz_1e21_V_per_m2": 3.94, "asymmetry": 0.12, "isotope": "27Al", "quadrupole_coupling_size_MHz": 14.0, "highest_NQR_line_MHz": 4.18}, "Al3": {"Vzz_1e21_V_per_m2": 3.9, "asymmetry": 0.13, "isotope": "27Al", "quadrupole_coupling_size_MHz": 13.8, "highest_NQR_line_MHz": 4.13}}}, "structure": {"cell": {"a": 10.643, "b": 4.166, "c": 7.192, "beta": 90.21}, "sites": [["Ca", "2a", 0, 0, 0], ["Ca", "2a", 0.1137, 0, 0.5057], ["Ir", "2a", 0.2718, 0, 1.0014], ["Ir", "2a", 0.8394, 0, 0.5004], ["Ga", "2a", 0.3927, 0, 0.6959], ["Al", "2a", 0.3808, 0, 0.3131], ["Al", "2a", 0.729, 0, 0.1923], ["Al", "2a", 0.7298, 0, 0.8107]], "relaxed_in": "r²SCAN", "starting_structure": "a calculated one from the Open Quantum Materials Database"}, "ground_state": {"method": "r²SCAN", "program": "dft", "energy_above_hull_meV_per_atom": 48, "magnetic_order": "none"}, "notes_on_the_results": {"notes": ["By Löwdin's projections in the DFT code, Ir1's d orbitals hold 8.27 electrons, and dxy + dx²−y² − (dxz + dyz)/2 − dz² is −0.08, with z along the axis of Vzz; Ir2's d orbitals hold 8.26 electrons, and dxy + dx²−y² − (dxz + dyz)/2 − dz² is −0.10, with z along the axis of Vzz. These counts move charge from anions to cations, so they compare only between sites with like neighbours, and to about 0.03 electron. A positive imbalance makes Vzz more positive, but uneven p orbitals, which aren't counted, often outweigh it.", "The gradient at Ir1 and Ir2 is less sure than the known error says.", "At Ca1, Ca2, Ga, Al1, Al2 and Al3, a coarser mesh of k-points may change the gradient by up to a quarter, or by 0.04 × 10²¹ V/m² where it is small."]}, "run_times": {"this_property": ["r²SCAN single point with electric field gradients (8 atoms, 2,520 k-points): 4.6 min on 4 vCPUs (Intel Xeon).", "r²SCAN single point with electric field gradients on a coarser k-mesh as a check (8 atoms, 1,296 k-points): 2.4 min on 4 vCPUs (Intel Xeon).", "r²SCAN single point (8 atoms, 540 k-points): 16 s on 16 vCPUs (AMD EPYC).", "Together these used 32 vCPU-minutes."]}}